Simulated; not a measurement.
{"formula": "C12H12CoN4O4", "space_group": "C2/c", "property": "altermagnetism and spin splitting", "method": {"name": "r²SCAN+rVV10", "program": "dft", "known_error": "Its classing of a given order agreed with a second analysis for all 137 antiferromagnets in our tests, so it is as sure as the calculated order and structure."}, "notes": ["These values belong to the calculated collinear order, which may well not be the real one, and another order would have others.", "The remaining notes are on the crystal's structure and ground state.", "Without a U, the gap in r²SCAN+rVV10 of a compound with moments on an open d shell can be several times too narrow.", "r²SCAN+rVV10 can choose the wrong magnetic order, or give one to a crystal that really has none."], "values": {"is_altermagnet": false, "largest_spin_moment_within_a_sphere_μB": 2.57}, "structure": {"cell": {"a": 14.034, "b": 10.635, "c": 8.416, "beta": 94.67}, "sites": [["Co", "4e", 0, 0.1676, 0.25], ["C", "8f", 0.0464, 0.0305, 0.5376], ["C", "8f", 0.0554, 0.3509, 0.0114], ["C", "8f", 0.1078, 0.4248, 0.9164], ["C", "8f", 0.1867, 0.3084, 0.1879], ["C", "8f", 0.205, 0.4421, 0.9622], ["C", "8f", 0.2444, 0.3848, 0.0981], ["O", "8f", 0.0765, 0.1251, 0.4656], ["O", "8f", 0.0846, 0.0174, 0.1617], ["N", "8f", 0.0924, 0.2927, 0.1452], ["N", "8f", 0.2249, 0.2508, 0.3208], ["H", "8f", 0.0204, 0.3357, 0.5181], ["H", "8f", 0.0742, 0.469, 0.8104], ["H", "8f", 0.1808, 0.1039, 0.8615], ["H", "8f", 0.1872, 0.1863, 0.3779], ["H", "8f", 0.2042, 0.2427, 0.6512], ["H", "8f", 0.2499, 0.4976, 0.8906]], "relaxed_in": "r²SCAN+rVV10", "starting_structure": "a measured one from the Crystallography Open Database"}, "ground_state": {"method": "r²SCAN+rVV10", "program": "dft", "energy_above_hull_meV_per_atom": 162, "magnetic_order": "antiferromagnetic"}, "notes_on_the_results": {"notes": ["In the calculated order, spins are opposed in all of the Co–Co pairs at 5.52 Å. The real crystal's pattern can be another.", "It isn't an altermagnet, since an inversion takes one spin's atoms to the other's, which makes the two spins' bands the same at every k-point. None of the orders that were searched is one.", "The remaining notes are on the crystal's structure and ground state.", "Its volume ends 6% smaller than in the measured structure from which it began. The calculation leaves out thermal and zero-point expansion."]}}